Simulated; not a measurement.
{"formula": "MnFe3Pt12", "space_group": "P4/mmm", "property": "relaxed structure and formation energy", "method": {"name": "r²SCAN", "program": "our DFT code", "known_error": "On magnetic metals in our tests, it missed measured formation enthalpies by 0.08 eV per atom and volumes by 2% on average. Its competing phases and elements may have used any of our builds. Put on one zero, their energies agreed within 0.13 meV per atom in nine of ten, but about one magnetic run in fifty ended in another state."}, "notes": ["A learned potential took the relaxation's first steps, and DFT finished it. No distortion of lower symmetry was looked for, except any that an order of spins or orbitals brings, so the crystal may be unstable against one.", "The values with spin–orbit coupling rest on a further run, with no atom moved and the spins started along c. All the others leave it out. In our tests on six compounds, our DFT code and VASP differed by 0.01 eV per atom on average in the coupling's effect on the formation energy.", "The hull is built from a list of measured and predicted phases of these elements, in the same method. Most of those were relaxed by a learned potential and then loosely by DFT, which in a few left the potential's cell as it was.", "In our tests the cohesive energies of 22 transition metals missed by 0.4 eV per atom on average, and a compound carries its elements' errors in proportion.", "The states at the Fermi level are averaged over about 0.1 eV.", "A label such as Fe1 counts that element's sites, in the structure's order.", "The formation energy is relative to antiferromagnetic δ-Mn (lower in r²SCAN than its usual form), ferromagnetic bcc Fe and fcc Pt.", "Our list of phases has no other structure of this formula, so none was compared.", "r²SCAN puts the magnetic metals Cr, Fe and Co too low in energy beside many of their compounds, so one that has been made can seem unstable, most of all where that element is among its competing phases. In our tests, the formation energies of CoSb, Co₂P, Zr₂Co, HfCo₂, FeGe, FeSi and Cr₃Si lay about 0.1 to 0.2 eV per atom above measured ones, but those of Pt's alloys with Cr or Fe (CrPt₃, FePt, FePt₃ and Fe₃Pt) lay about as far below.", "r²SCAN can give a metal moments that are too large, or that the real one lacks, and can choose the wrong order."], "caution": "Some of these results are doubtful; see the notes after them.", "values": {"formation_energy_eV_per_atom": -0.352, "energy_above_hull_meV_per_atom": 3, "cohesive_energy_eV_per_atom": 5.69, "band_gap_eV": 0.0, "states_at_fermi_level_per_eV_per_atom": 0.78, "unenhanced_sommerfeld_coefficient_mJ_per_K2_per_mol_of_atoms": 1.84, "density_g_per_cm3": 18.06, "volume_Å3_per_atom": 14.73, "magnetic_order": "ferrimagnetic", "kind_of_order_is_decided_in_this_method": false, "net_moment_μB_per_formula_unit": 0.35, "formation_energy_with_spin_orbit_eV_per_atom": -0.33, "band_gap_with_spin_orbit_eV": 0.0, "states_at_fermi_level_with_spin_orbit_per_eV_per_atom": 0.79, "dimensions_of_bonding": 3, "is_polar": false, "nearest_neighbours_Å": {"Fe–Pt": 2.72, "Pt–Pt": 2.73, "Mn–Pt": 2.76}, "neighbours": {"Mn": "12 Pt (4 at 2.76 and 8 at 2.78 Å) [cuboctahedron]", "Fe1 and Fe2": "12 Pt at 2.72 to 2.76 Å [cuboctahedron]", "Pt1": "4 Mn at 2.76 Å and 8 Pt at 2.78 Å [cuboctahedron]", "Pt2, Pt3 and Pt5": "8 Pt at 2.73 to 2.76 Å and 4 Fe at 2.74 to 2.76 Å [cuboctahedron]", "Pt4": "2 Fe at 2.72 Å, 8 Pt (2 at 2.73, 4 at 2.76 and 2 at 2.78 Å) and 2 Mn at 2.78 Å [cuboctahedron]"}, "shortest_distances_of_other_pairs_Å": {"Fe–Fe": 3.85, "Mn–Fe": 3.87, "Mn–Mn": 3.91}, "lowest_mixture_of_other_formulas": [{"formula": "FePt3", "space_group": "Pm-3m", "share_of_atoms": 0.5, "formation_energy_eV_per_atom": -0.297, "structure_is_from": "the Materials Project"}, {"formula": "MnFePt6", "space_group": "P4/mmm", "share_of_atoms": 0.5, "formation_energy_eV_per_atom": -0.411, "structure_is_by_analogy": true}], "energy_above_that_mixture_meV_per_atom": 3}, "structure": {"cell": {"a": 3.907, "c": 15.44}, "sites": [["Mn", "1a", 0, 0, 0], ["Fe", "1b", 0, 0, 0.5], ["Fe", "2g", 0, 0, 0.2503], ["Pt", "1c", 0.5, 0.5, 0], ["Pt", "1d", 0.5, 0.5, 0.5], ["Pt", "2h", 0.5, 0.5, 0.2514], ["Pt", "4i", 0, 0.5, 0.1277], ["Pt", "4i", 0, 0.5, 0.3757]], "relaxed_in": "r²SCAN", "before_relaxation": {"source": "a calculated one from the Alexandria database", "space_group": "P4/mmm", "cell": {"a": 3.929, "c": 15.597}, "sites": [["Mn", "1a", 0, 0, 0], ["Fe", "1b", 0, 0, 0.5], ["Fe", "2g", 0, 0, 0.2481], ["Pt", "1c", 0.5, 0.5, 0], ["Pt", "1d", 0.5, 0.5, 0.5], ["Pt", "2h", 0.5, 0.5, 0.2511], ["Pt", "4i", 0, 0.5, 0.1269], ["Pt", "4i", 0, 0.5, 0.3754]]}}, "notes_on_the_results": {"notes": ["The magnetic order is undecided, since the lowest states are too close to rank with confidence."]}, "run_times": {"relaxation_and_ground_state": ["The learned potential PET-OMat, first guess at the structure, which DFT may not use (16 atoms): 10 s on 4 vCPUs (Intel Xeon).", "Our DFT code, r²SCAN single point, 2 runs (16 atoms, spin-polarised): 23 s (32 k-points) and 71 s (200 k-points, light settings) on 4 vCPUs (Intel Xeon).", "Our DFT code, r²SCAN single point, 19 runs (spin-polarised): from 14 s (16 atoms, 243 k-points, light settings) to 2.5 min (32 atoms, 432 k-points) on 16 vCPUs (Intel Xeon), summing to 16 min.", "Our DFT code, r²SCAN relaxation, 5 runs (spin-polarised): from 36 s (16 atoms, 196 k-points, 5 steps) to 4.3 min (32 atoms, 324 k-points, 4 steps) on 16 vCPUs (Intel Xeon), summing to 8.2 min.", "Our DFT code, r²SCAN single point with band energies (16 atoms, 864 k-points, bands at 111 k-points, spin-polarised): 96 s on 16 vCPUs (Intel Xeon).", "Our DFT code, r²SCAN single point with density of states (16 atoms, 98 k-points, 784-point k-mesh for the density of states, spin-polarised): 30 s on 16 vCPUs (Intel Xeon).", "Our DFT code, r²SCAN+SOC single point with density of states (16 atoms, 98 k-points, 784-point k-mesh for the density of states): 3.0 min on 16 vCPUs (Intel Xeon).", "Together these used 8.0 vCPU-hours."]}}